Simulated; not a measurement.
{"formula": "Mg3V4(PO4)6", "space_group": "P-1", "property": "electric field gradients and quadrupole couplings", "method": {"name": "r²SCAN+U (U = 1 eV on V)", "program": "dft", "known_error": "In our tests on 74 crystals, none a known magnet or with a U, 83 quadrupole couplings lay typically 10% from the measured ones, but small ones can be far off, and in four salts with nearly degenerate d orbitals Fe's Mössbauer splittings were mostly 1.6 to 3 times too large."}, "notes": ["The gradients are for atoms at rest. Vzz is the tensor's principal value of largest size. A coupling is the size of eQVzz/h, for the isotope's tabulated quadrupole moment Q (Stone, IAEA, INDC(NDS)-0833, 2021). A site's number counts its element's sites in the structure's order.", "The gradients are those of the magnetic state, whose order, uneven filling of the orbitals or slight distortion can give a site a gradient or an asymmetry that the structure's symmetry forbids. Where it makes a site's atoms differ, the largest is given. An NQR line leaves out the hyperfine field of that order, which would split it.", "The remaining notes are on the crystal's structure and ground state.", "In our tests on oxides, the gap in r²SCAN with a U missed measured ones by 0.5 eV on average, and was about as often too wide as too narrow.", "r²SCAN+U can choose the wrong magnetic order, or give one to a crystal that really has none."], "caution": "The crystal's structure or ground state is in some doubt; see the notes after the results.", "values": {"sites": {"Mg1": {"Vzz_1e21_V_per_m2": -2.14, "asymmetry": 0.26, "isotope": "25Mg", "quadrupole_coupling_size_MHz": 10.3, "highest_NQR_line_MHz": 3.05}, "Mg2": {"Vzz_1e21_V_per_m2": 2.1, "asymmetry": 0.71, "isotope": "25Mg", "quadrupole_coupling_size_MHz": 10.1, "highest_NQR_line_MHz": 2.81}, "V1": {"Vzz_1e21_V_per_m2": -8.8, "asymmetry": 0.08, "Vzz_axis": "towards a neighbouring O", "isotope": "51V", "quadrupole_coupling_size_MHz": 11.1, "highest_NQR_line_MHz": 2.37}, "V2": {"Vzz_1e21_V_per_m2": -9.44, "asymmetry": 0.65, "Vzz_axis": "towards a neighbouring O", "isotope": "51V", "quadrupole_coupling_size_MHz": 11.9, "highest_NQR_line_MHz": 2.43}, "P1": {"Vzz_1e21_V_per_m2": -3.19, "asymmetry": 0.34}, "P2": {"Vzz_1e21_V_per_m2": -1.78, "asymmetry": 0.6}, "P3": {"Vzz_1e21_V_per_m2": 0.86, "asymmetry": 0.5}, "O1": {"Vzz_1e21_V_per_m2": 9.65, "asymmetry": 0.42, "isotope": "17O", "quadrupole_coupling_size_MHz": 5.97, "highest_NQR_line_MHz": 1.74}, "O2": {"Vzz_1e21_V_per_m2": 9.15, "asymmetry": 0.63, "isotope": "17O", "quadrupole_coupling_size_MHz": 5.66, "highest_NQR_line_MHz": 1.59}, "O3": {"Vzz_1e21_V_per_m2": 9.01, "asymmetry": 0.18, "isotope": "17O", "quadrupole_coupling_size_MHz": 5.58, "highest_NQR_line_MHz": 1.66}, "O4": {"Vzz_1e21_V_per_m2": 9.12, "asymmetry": 0.53, "isotope": "17O", "quadrupole_coupling_size_MHz": 5.65, "highest_NQR_line_MHz": 1.62}, "O5": {"Vzz_1e21_V_per_m2": 9.92, "asymmetry": 0.11, "isotope": "17O", "quadrupole_coupling_size_MHz": 6.14, "highest_NQR_line_MHz": 1.84}, "O6": {"Vzz_1e21_V_per_m2": 9.35, "asymmetry": 0.65, "isotope": "17O", "quadrupole_coupling_size_MHz": 5.79, "highest_NQR_line_MHz": 1.62}, "O7": {"Vzz_1e21_V_per_m2": 10.1, "asymmetry": 0.24, "isotope": "17O", "quadrupole_coupling_size_MHz": 6.23, "highest_NQR_line_MHz": 1.85}, "O8": {"Vzz_1e21_V_per_m2": 8.61, "asymmetry": 0.64, "isotope": "17O", "quadrupole_coupling_size_MHz": 5.33, "highest_NQR_line_MHz": 1.5}, "O9": {"Vzz_1e21_V_per_m2": 9.74, "asymmetry": 0.64, "isotope": "17O", "quadrupole_coupling_size_MHz": 6.03, "highest_NQR_line_MHz": 1.69}, "O10": {"Vzz_1e21_V_per_m2": 9.08, "asymmetry": 0.57, "isotope": "17O", "quadrupole_coupling_size_MHz": 5.62, "highest_NQR_line_MHz": 1.6}, "O11": {"Vzz_1e21_V_per_m2": 9.94, "asymmetry": 0.31, "isotope": "17O", "quadrupole_coupling_size_MHz": 6.16, "highest_NQR_line_MHz": 1.81}, "O12": {"Vzz_1e21_V_per_m2": 9.33, "asymmetry": 0.52, "isotope": "17O", "quadrupole_coupling_size_MHz": 5.77, "highest_NQR_line_MHz": 1.65}}}, "structure": {"cell": {"a": 6.347, "b": 7.905, "c": 9.33, "alpha": 105.43, "beta": 108.62, "gamma": 101.25}, "sites": [["Mg", "1a", 0, 0, 0], ["Mg", "2i", 0.2797, 0.8109, 0.2894], ["V", "2i", 0.0467, 0.7152, 0.5223], ["V", "2i", 0.3894, 0.4632, 0.1156], ["P", "2i", 0.0869, 0.5903, 0.8335], ["P", "2i", 0.2274, 0.1442, 0.7694], ["P", "2i", 0.3932, 0.2303, 0.3666], ["O", "2i", 0.0144, 0.1811, 0.66], ["O", "2i", 0.0623, 0.541, 0.654], ["O", "2i", 0.1036, 0.7849, 0.9139], ["O", "2i", 0.1238, 0.5427, 0.1636], ["O", "2i", 0.2131, 0.9441, 0.7078], ["O", "2i", 0.2286, 0.1998, 0.9427], ["O", "2i", 0.2438, 0.2797, 0.4609], ["O", "2i", 0.2683, 0.0377, 0.235], ["O", "2i", 0.3079, 0.5401, 0.9191], ["O", "2i", 0.3743, 0.7685, 0.5072], ["O", "2i", 0.4509, 0.3671, 0.2858], ["O", "2i", 0.4571, 0.2622, 0.771]], "relaxed_in": "r²SCAN+U (U = 1 eV on V)", "starting_structure": "a calculated one from the Materials Project"}, "ground_state": {"method": "r²SCAN+U", "program": "dft", "energy_above_hull_meV_per_atom": 0, "magnetic_order": "antiferromagnetic"}, "notes_on_the_results": {"notes": ["By Löwdin's projections, V1's d orbitals hold 3.17 electrons, and dxy + dx²−y² − (dxz + dyz)/2 − dz² is −0.67, with z along the axis of Vzz; V2's d orbitals hold 3.19 electrons, and dxy + dx²−y² − (dxz + dyz)/2 − dz² is −0.72, with z along the axis of Vzz. These counts move charge from anions to cations, so they compare only between sites with like neighbours, and to about 0.03 electron. A positive imbalance makes Vzz more positive, but uneven p orbitals, which aren't counted, often outweigh it.", "The remaining notes are on the crystal's structure and ground state.", "The electrons with a U may settle in several states, and this is the lowest that a search found in this cell."]}, "run_times": {"this_property": ["r²SCAN+U single point with electric field gradients (74 atoms, 48 k-points, spin-polarised): 2.2 min on 16 vCPUs (AMD EPYC).", "r²SCAN+U single point (74 atoms, 48 k-points, spin-polarised): 3.1 min on 16 vCPUs (AMD EPYC).", "Together these used 85 vCPU-minutes."]}}